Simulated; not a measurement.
{"material": "amorphous Si₀.₆Al₀.₄O₀.₇₂N₀.₇₂ on GaAs", "family": "amorphous insulators on silicon, germanium and other cubic channels", "design": {"channel": "GaAs", "host": "Si", "guest": "Al", "share": 0.4, "nitrogen": 0.5}, "what": "one cell of amorphous Si₀.₆Al₀.₄O₀.₇₂N₀.₇₂", "formula": "Al20N36O36Si30", "method": "Quenched from the melt with the learned potential PET-MAD, which also gave the vibrations, and relaxed with its cell in r²SCAN (our DFT code). The gap with vibrations is from one snapshot, so its difference from the gap at rest is noisy. A gap is at Γ. It passes over one filled level for every 20 anions, and up to as many empty ones that are spread over fewer than ten atoms. The optical permittivity is from r²SCAN in VASP.", "check_against_measurements": {"summary": "This method failed its check, against internal photoemission from one group on 12 channels and photoemission from seven groups on silicon. Between channels, a change in the insulator's conduction edge over the channel's valence edge was 0.68 eV off (root mean square), where 0.5 was allowed and predicting no change gives 0.70. A change of insulator was 0.69 eV off for electrons, against 0.64, and 0.87 for holes, against 0.92. Without silica, both were about twice as far off as predicting no change. Against internal photoemission, the conduction edges of insulators other than silica lay 0.5 eV too low on silicon, on average, and 0.5 eV too high on germanium. Barriers for holes were 0.7 eV too high on average, and Al₂O₃'s and HfO₂'s on silicon 0.9 to 2.3 eV too high. Nine of the alloy channels weren't compared, SiGe among them. The channel's gap, which the barrier for electrons subtracts, is unchecked, as are the density, the permittivity and the bonds.", "properties": {}}, "caveats": ["By our own rule, a cell is partly crystallised if its cations' strongest Bragg peak is over half a perfect crystal's. Glassy ones have 0.15 to 0.4 of it, and some lie between.", "The hybrid's gaps of these glasses can miss those of real films by about 2 eV either way. Silica's is 9.9 eV against a measured 8.9 (Afanas'ev and Stesmans, 2000)."], "quench_ps": 13.8, "partly_crystallised": false, "density_g_cm3": 2.587, "optical_permittivity_zz": 3.038, "gap_ev": {"r2scan": 3.582, "hse06": 4.495, "dielectric_dependent_pbe0": 5.954, "dielectric_dependent_pbe0_with_vibrations": 5.8}, "cations": {"Al": {"anions_around": 4.15, "median_bond_angstrom": 1.843}, "Si": {"anions_around": 3.933, "median_bond_angstrom": 1.702}}, "largest_force_left_ev_angstrom": 0.032, "structure_from_learned_potential": {"lattice_angstrom": [[11.68, 0.0, 0.0], [0.0, 11.68, 0.0], [0.0, 0.0, 11.68]], "sites_fractional": [["Si", 0.4466, 0.9081, 0.8743], ["O", 0.0271, 0.8109, 0.4714], ["N", 0.6141, 0.1355, 0.1331], ["O", 0.1254, 0.7089, 0.1827], ["Si", 0.6198, 0.8728, 0.9827], ["O", 0.9644, 0.4421, 0.9148], ["N", 0.5726, 0.3084, 0.7213], ["Al", 0.7296, 0.3135, 0.7053], ["Al", 0.387, 0.44, 0.5514], ["Si", 0.0626, 0.5957, 0.7226], ["O", 0.4441, 0.501, 0.6776], ["O", 0.8619, 0.071, 0.4586], ["O", 0.9389, 0.78, 0.0288], ["Al", 0.9847, 0.7498, 0.1679], ["N", 0.52, 0.4459, 0.9061], ["Al", 0.7081, 0.3979, 0.1244], ["N", 0.1466, 0.0696, 0.9906], ["Si", 0.648, 0.7491, 0.8174], ["N", 0.1425, 0.5014, 0.045], ["Al", 0.2151, 0.3529, 0.7404], ["O", 0.801, 0.4446, 0.5055], ["N", 0.4824, 0.1179, 0.5594], ["N", 0.4073, 0.2275, 0.0197], ["Si", 0.4898, 0.1025, 0.0638], ["N", 0.6508, 0.7606, 0.6673], ["N", 0.4692, 0.8529, 0.5393], ["Al", 0.2182, 0.9293, 0.0027], ["O", 0.093, 0.9021, 0.667], ["O", 0.6885, 0.2201, 0.577], ["N", 0.8658, 0.0406, 0.0284], ["Al", 0.7871, 0.4314, 0.3607], ["Si", 0.5562, 0.745, 0.5609], ["O", 0.1607, 0.2369, 0.42], ["N", 0.6316, 0.1087, 0.3697], ["Al", 0.9937, 0.0827, 0.952], ["Si", 0.9176, 0.4227, 0.5814], ["O", 0.6494, 0.773, 0.2893], ["N", 0.1522, 0.4967, 0.7881], ["Si", 0.2945, 0.0023, 0.2401], ["O", 0.9849, 0.603, 0.3782], ["Si", 0.9754, 0.9461, 0.723], ["Si", 0.4661, 0.3635, 0.017], ["N", 0.727, 0.31, 0.267], ["O", 0.8689, 0.8715, 0.6728], ["Si", 0.4234, 0.626, 0.3878], ["N", 0.8804, 0.3043, 0.6609], ["Si", 0.408, 0.5551, 0.1592], ["O", 0.2422, 0.8462, 0.517], ["Si", 0.8759, 0.3272, 0.9315], ["N", 0.5183, 0.9844, 0.9836], ["Al", 0.8761, 0.5406, 0.8156], ["Si", 0.7583, 0.8458, 0.5998], ["O", 0.1663, 0.3152, 0.9141], ["N", 0.9379, 0.5348, 0.6716], ["O", 0.3136, 0.907, 0.8924], ["N", 0.9881, 0.6624, 0.8358], ["Si", 0.1365, 0.3099, 0.5349], ["Si", 0.357, 0.8689, 0.4471], ["O", 0.3511, 0.7486, 0.3541], ["O", 0.2554, 0.3746, 0.5835], ["O", 0.1301, 0.6823, 0.6352], ["N", 0.0368, 0.4097, 0.4912], ["N", 0.4964, 0.5876, 0.2648], ["O", 0.1504, 0.7757, 0.9658], ["Al", 0.2189, 0.2049, 0.0048], ["Si", 0.1087, 0.4436, 0.9156], ["N", 0.3292, 0.6576, 0.1124], ["N", 0.3591, 0.4223, 0.1302], ["N", 0.3754, 0.9834, 0.3626], ["Si", 0.9767, 0.2162, 0.7235], ["Si", 0.8755, 0.2933, 0.2107], ["O", 0.1758, 0.0607, 0.2721], ["Al", 0.7161, 0.0959, 0.4981], ["Si", 0.0209, 0.7792, 0.908], ["Al", 0.3654, 0.2544, 0.1832], ["N", 0.7287, 0.8505, 0.882], ["O", 0.6824, 0.9671, 0.5799], ["O", 0.3421, 0.539, 0.4478], ["N", 0.5278, 0.7816, 0.9005], ["Si", 0.8756, 0.0776, 0.3259], ["N", 0.7659, 0.404, 0.8501], ["N", 0.2714, 0.8956, 0.1497], ["Al", 0.523, 0.9834, 0.62], ["Si", 0.1983, 0.4207, 0.1543], ["O", 0.5645, 0.3637, 0.1128], ["Al", 0.4749, 0.1055, 0.4034], ["Si", 0.7547, 0.8429, 0.229], ["O", 0.4869, 0.9624, 0.7568], ["N", 0.7024, 0.8828, 0.1012], ["O", 0.379, 0.0908, 0.1639], ["Si", 0.5448, 0.2453, 0.591], ["N", 0.9246, 0.4092, 0.2801], ["N", 0.9469, 0.2162, 0.8705], ["N", 0.878, 0.7817, 0.2653], ["O", 0.7219, 0.5525, 0.3023], ["N", 0.8362, 0.315, 0.0712], ["O", 0.4894, 0.3407, 0.5065], ["O", 0.795, 0.9896, 0.2561], ["N", 0.9824, 0.9154, 0.8662], ["Al", 0.9174, 0.7327, 0.4113], ["Al", 0.8492, 0.9016, 0.9648], ["Al", 0.74, 0.0435, 0.1103], ["Si", 0.0298, 0.4746, 0.357], ["N", 0.9525, 0.1738, 0.2576], ["O", 0.3531, 0.3312, 0.794], ["O", 0.7893, 0.7751, 0.4866], ["O", 0.472, 0.2345, 0.2939], ["N", 0.5522, 0.648, 0.4573], ["N", 0.1074, 0.256, 0.6701], ["O", 0.9526, 0.0785, 0.6964], ["Al", 0.1168, 0.1933, 0.2839], ["Al", 0.2718, 0.7611, 0.2145], ["N", 0.2009, 0.2723, 0.1626], ["O", 0.7011, 0.5234, 0.0418], ["Al", 0.1873, 0.65, 0.0488], ["Si", 0.4701, 0.3997, 0.7705], ["Si", 0.6628, 0.4942, 0.9126], ["Si", 0.6156, 0.2051, 0.2646], ["Si", 0.6233, 0.6416, 0.3239], ["Si", 0.1202, 0.8066, 0.5706], ["O", 0.6954, 0.6127, 0.8365], ["O", 0.1518, 0.4685, 0.2785]]}, "structure_after_r2scan": {"lattice_angstrom": [[11.396, 0.088, 0.04], [0.088, 11.73, 0.143], [0.04, 0.143, 11.823]], "sites_fractional": [["Si", 0.4411, 0.9189, 0.8705], ["O", 0.0247, 0.8063, 0.4712], ["N", 0.6154, 0.1339, 0.1326], ["O", 0.1268, 0.7074, 0.1817], ["Si", 0.6164, 0.8728, 0.9795], ["O", 0.9653, 0.4452, 0.9124], ["N", 0.5728, 0.3042, 0.7204], ["Al", 0.7322, 0.3179, 0.7089], ["Al", 0.385, 0.4404, 0.5542], ["Si", 0.0668, 0.5974, 0.7202], ["O", 0.4383, 0.4948, 0.6809], ["O", 0.8526, 0.0534, 0.4633], ["O", 0.9396, 0.7745, 0.0256], ["Al", 0.9814, 0.7447, 0.1655], ["N", 0.5137, 0.4419, 0.9048], ["Al", 0.7111, 0.4064, 0.1192], ["N", 0.1427, 0.0723, 0.9979], ["Si", 0.6452, 0.7525, 0.8166], ["N", 0.1454, 0.5016, 0.0434], ["Al", 0.2133, 0.3463, 0.7389], ["O", 0.803, 0.4497, 0.5028], ["N", 0.5128, 0.1178, 0.5424], ["N", 0.4025, 0.2294, 0.0217], ["Si", 0.4894, 0.1051, 0.061], ["N", 0.6527, 0.7614, 0.669], ["N", 0.4746, 0.8533, 0.5366], ["Al", 0.2151, 0.9322, 0.0076], ["O", 0.096, 0.9082, 0.6584], ["O", 0.6998, 0.2312, 0.5758], ["N", 0.862, 0.034, 0.023], ["Al", 0.792, 0.4369, 0.3592], ["Si", 0.5634, 0.7435, 0.5597], ["O", 0.1521, 0.2281, 0.4227], ["N", 0.6689, 0.1262, 0.3578], ["Al", 0.9906, 0.0844, 0.953], ["Si", 0.92, 0.4292, 0.5815], ["O", 0.638, 0.7744, 0.2922], ["N", 0.1566, 0.4932, 0.7844], ["Si", 0.2961, 0.0007, 0.2395], ["O", 0.9876, 0.6005, 0.3798], ["Si", 0.978, 0.9471, 0.7229], ["Si", 0.4625, 0.3626, 0.0197], ["N", 0.725, 0.3274, 0.2607], ["O", 0.8745, 0.8678, 0.6739], ["Si", 0.4206, 0.6243, 0.3948], ["N", 0.8844, 0.313, 0.6652], ["Si", 0.4112, 0.5497, 0.1677], ["O", 0.2428, 0.8516, 0.5085], ["Si", 0.8773, 0.3308, 0.9322], ["N", 0.5166, 0.9905, 0.9782], ["Al", 0.876, 0.5432, 0.8128], ["Si", 0.7623, 0.8459, 0.6018], ["O", 0.165, 0.3158, 0.9183], ["N", 0.9387, 0.5411, 0.6691], ["O", 0.3055, 0.92, 0.8918], ["N", 0.9919, 0.6613, 0.8339], ["Si", 0.1366, 0.3013, 0.5363], ["Si", 0.3629, 0.8696, 0.4427], ["O", 0.3541, 0.7497, 0.3535], ["O", 0.2591, 0.3622, 0.5822], ["O", 0.1371, 0.6873, 0.6366], ["N", 0.0421, 0.4099, 0.4942], ["N", 0.4956, 0.5781, 0.2764], ["O", 0.1565, 0.772, 0.9662], ["Al", 0.2143, 0.2057, 0.0111], ["Si", 0.1131, 0.4462, 0.9146], ["N", 0.3362, 0.6556, 0.1163], ["N", 0.3606, 0.419, 0.1344], ["N", 0.3881, 0.9834, 0.3568], ["Si", 0.9753, 0.2159, 0.7265], ["Si", 0.8763, 0.2965, 0.2126], ["O", 0.1753, 0.0576, 0.2765], ["Al", 0.7123, 0.0992, 0.5124], ["Si", 0.0258, 0.775, 0.9061], ["Al", 0.3596, 0.2498, 0.1863], ["N", 0.729, 0.8476, 0.8816], ["O", 0.6833, 0.9672, 0.5897], ["O", 0.333, 0.5448, 0.4582], ["N", 0.5209, 0.7904, 0.8954], ["Si", 0.8252, 0.0835, 0.3342], ["N", 0.7639, 0.4085, 0.8508], ["N", 0.2747, 0.8957, 0.1509], ["Al", 0.5233, 0.9812, 0.6176], ["Si", 0.1962, 0.4185, 0.1556], ["O", 0.5691, 0.356, 0.1085], ["Al", 0.4923, 0.1009, 0.391], ["Si", 0.7479, 0.8385, 0.2278], ["O", 0.4771, 0.9743, 0.7516], ["N", 0.6946, 0.8762, 0.0993], ["O", 0.3784, 0.0915, 0.1631], ["Si", 0.5536, 0.2514, 0.5867], ["N", 0.9334, 0.4071, 0.2816], ["N", 0.9441, 0.2179, 0.8713], ["N", 0.872, 0.7708, 0.2629], ["O", 0.7306, 0.5625, 0.3037], ["N", 0.8425, 0.3229, 0.0718], ["O", 0.4933, 0.3468, 0.5047], ["O", 0.7862, 0.9763, 0.2537], ["N", 0.9888, 0.912, 0.8637], ["Al", 0.9155, 0.7299, 0.4093], ["Al", 0.8513, 0.898, 0.9607], ["Al", 0.7386, 0.0335, 0.1104], ["Si", 0.0362, 0.4734, 0.3593], ["N", 0.9274, 0.1686, 0.2671], ["O", 0.3517, 0.3182, 0.7942], ["O", 0.7842, 0.7764, 0.4878], ["O", 0.4765, 0.2294, 0.2932], ["N", 0.5526, 0.6447, 0.4623], ["N", 0.1096, 0.2477, 0.6719], ["O", 0.9452, 0.0796, 0.7026], ["Al", 0.099, 0.1825, 0.2922], ["Al", 0.2743, 0.7595, 0.2139], ["N", 0.1925, 0.2706, 0.1666], ["O", 0.6893, 0.5301, 0.038], ["Al", 0.1922, 0.6482, 0.0512], ["Si", 0.4662, 0.3923, 0.7725], ["Si", 0.6561, 0.4969, 0.9103], ["Si", 0.6216, 0.2192, 0.2509], ["Si", 0.6223, 0.6416, 0.329], ["Si", 0.1207, 0.8096, 0.5672], ["O", 0.6904, 0.6146, 0.8347], ["O", 0.1607, 0.4705, 0.279]]}, "run_times": ["r²SCAN and HSE06 on the channel's crystal in our DFT code (8 atoms): 46 s on 16 vCPUs (Intel Xeon).", "melt, quench and vibrations of the glass with PET-MAD, 6 runs (122 atoms): 2,355 to 3,455 s each on 4 vCPUs (AMD EPYC).", "r²SCAN relaxation of the glass in our DFT code, 6 runs (122 atoms): 114 to 512 s each on 16 vCPUs (AMD EPYC, Intel Xeon).", "levels of the glass in our DFT code, once with HSE06 and twice with dielectric-dependent PBE0, 6 runs (122 atoms): 150 to 488 s each on 16 vCPUs (AMD EPYC, Intel Xeon).", "melt and quench of the insulator on the channel with PET-MAD, 10 runs (261 atoms): 711 to 1,678 s each on 16 vCPUs (AMD EPYC, Intel Xeon).", "r²SCAN relaxation of the stack in our DFT code, 10 runs (261 atoms): 189 to 531 s each on 16 vCPUs (AMD EPYC, Intel Xeon)."]}